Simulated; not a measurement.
{"formula": "Ba2AuZn3Al4", "space_group": "P-4m2", "property": "optical response and colour of a metal", "method": {"name": "r²SCAN", "program": "dft", "known_error": "In our tests on 21 metals, its reflectance near 633 nm missed the measured one by 4 percentage points in the median, but by 19 to 28 in copper, TiN and AuAl₂, and in an earlier test by 38 in VN."}, "notes": ["The spectrum is that of independent particles, without local fields or spin–orbit coupling. The free electrons' damping isn't calculated, but taken as 0.1 eV. The transitions between bands are smeared by 0.1 eV, and their lifetimes, which would smooth peaks and dips, are left out.", "A reflectance is a flat surface's at normal incidence, and the colour is that of its mirror reflection in daylight. They and ε are means over polarisations. The film is free-standing and has that mean ε, and the sunlight is AM1.5G. The sphere is far smaller than the wavelength, and a value for a range is a mean over photon energy. The dip is the lowest clear local minimum from 390 to 750 nm, and its place is only rough.", "The lowest plasmon is taken as the first energy at which ε₁ rises through zero with an ε₂ under 2, or under 5 if that zero is sharp. The strongest peak of energy loss can lie far higher. Over 8 eV ε₁ often grazes zero, so the plasmon can be many eV wide, and another zero could have counted. Its energy hasn't been tested against measurement."], "structure": {"cell": {"a": 4.517, "c": 11.09}, "sites": [["Ba", "2g", 0, 0.5, 0.2484], ["Au", "1a", 0, 0, 0], ["Zn", "1b", 0.5, 0.5, 0], ["Zn", "2g", 0, 0.5, 0.6297], ["Al", "1c", 0.5, 0.5, 0.5], ["Al", "1d", 0, 0, 0.5], ["Al", "2g", 0, 0.5, 0.8816]], "relaxed_in": "r²SCAN", "starting_structure": "a calculated one from the Alexandria database"}, "values": {"unscreened_plasma_energy_of_free_electrons_eV": 4.85, "least_unscreened_plasma_energy_over_polarisations_eV": 3.83, "polarisation_of_plasmon_and_onset": "across c", "lowest_plasmon_eV": 11.22, "interband_onset_eV": null, "reflectance_percent": {"450 nm": 52, "550 nm": 56, "633 nm": 55, "650 nm": 55}, "permittivity_at_633_nm": {"ε1": -3.6, "ε2": 21}, "dip_in_reflectance": {"wavelength_nm": 450, "reflectance_percent": 52}, "interband_ε2": {"0.5 eV": 50, "0.75 eV": 28, "1 eV": 23, "1.25 eV": 21, "1.5 eV": 19, "2 eV": 20, "3 eV": 12, "5 eV": 5.3}, "plasmonic_quality_−ε1/ε2_at_633_nm": 0.17, "colour_CIELAB": {"L*": 79, "a*": 0, "b*": 2, "C*": 2}, "sunlight_absorbed_by_an_opaque_piece_percent": 38, "daylight_through_a_10_nm_film_percent": 26, "width_of_hyperbolic_range_eV": 0.0, "absorption_of_a_small_sphere_in_water_um2_per_um3": {"400 to 700 nm": 18, "700 to 1350 nm": 6.6}, "mean_interband_ε2_from_800_to_2500_nm": 26}, "ground_state": {"method": "r²SCAN", "program": "dft", "energy_above_hull_meV_per_atom": 57, "magnetic_order": "none"}, "notes_on_the_results": {"notes": ["The free electrons' plasma energy is 4.85 eV (5.3 across c and 3.8 along c). The plasmon is given for light polarised across c, where the crystal conducts best. With the transitions between bands, the lowest plasmon lies at 11.22 eV, where that polarisation's ε₁ rises through zero and ε₂, with the free electrons' part, is 0.72.", "For light polarised across c, the ε₂ of the transitions between bands is already over 1 at 0.3 eV, the lowest energy that is looked at, so no onset is given. A clear window, in which it stays under 1 just above the plasmon, is looked for only where the plasmon lies under 5 eV.", "At 633 nm, by axis, ε is −4.9 + 26i across c and −0.98 + 9.3i along c. Depending on the polarisation, it reflects 61% across c and 43% along c, a contrast of 18 points.", "The absorption of a small sphere of it in water has no strong, clear peak between 0.5 and 5 eV, but rises to 106 μm² per μm³ by 5 eV. The sphere's plasmon needs ε₁ near −3.5 and a small ε₂.", "From 2.01 eV to 2.90 eV, ε₁ is negative for one polarisation and positive for another, and that is the widest of several such stretches. But to count as hyperbolic it has to be larger in size than ε₂ in both, and no such range is 0.05 eV wide. Within that stretch it comes nearest at 2.16 eV, where ε is −9.9 + 20i across c and 1.6 + 11i along c."]}, "run_times": {"this_property": ["r²SCAN single point with independent-particle optics (10 atoms, 256 k-points, 128-point k-mesh for the optics, 120 bands, k·p interpolation between the k-points): 81 s on 4 vCPUs (AMD EPYC)."]}}